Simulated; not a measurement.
{"formula": "Hf2ON2", "space_group": "I4/mmm", "property": "point defect", "of": {"defect": "O on N's site"}, "method": {"name": "r²SCAN supercell at one k-point, searched from several starting structures in PBEsol, relaxed in VASP, given its energies by single points in our DFT code, corrected for its size, and set against HSE06's band edges", "program": "VASP 6.6.1 for the supercells' structures, with our DFT code for their energies, our DFT code for the band edges and the permittivity, and pydefect 0.10.1 for the correction", "known_error": "This sort of defect wasn't checked systematically, but donors' levels deeper than 0.1 eV were 0.4 eV from measured ones on average, and anion vacancies' 0.6 eV; formation energies were 0.5 eV off for Schottky and Frenkel pairs, nearly all in halides, and a like calculation of neutral oxygen vacancies was 0.8 eV off. All those tests but the oxygen vacancies' had VASP's energies for the supercells, and not our DFT code's. The cells weren't relaxed again in our DFT code, which would usually change the energies only slightly."}, "notes": ["Charges from +1 to −1 were calculated, in a supercell of 60 atoms whose images lie 10.9 Å apart. There, at one mean-value k-point, away from Γ, VASP relaxed seven defect structures with PBEsol, and then, with r²SCAN, the best at each charge that the defect held. A relaxation stops, often at its first step in the second functional, once it is predicted to gain under 4 meV more in the first or 8 meV in the second, and that gain is counted. One that runs out of steps may have up to 50 meV left. The size correction (after Kumagai and Oba) uses a static permittivity of 6.4 to 15.0 by axis.", "The remaining notes are on the crystal's structure and ground state.", "The gap in r²SCAN is typically 20 to 30% too narrow, by our tests."], "caution": "Some of these results are doubtful; see the notes after them.", "values": {"host_band_gap_eV": 3.02, "stable_charges": [1, 0], "further_charges_may_be_stable": true, "transition_levels": [{"charges": "+1/0", "above_valence_band_eV": 2.99, "below_conduction_band_eV": 0.04, "kind": "shallow donor"}], "formation_energy_with_fermi_level_at_valence_band_top_eV": {"+1": -1.49, "0": 1.5}, "formation_energy_with_fermi_level_in_mid_gap_eV": 0.02, "growth_for_these_energies": {"favours_the_defect": "most", "chemical_potentials_from_elements_at_0_K_eV": {"O": -4.59, "N": -1.5}, "in_equilibrium_with": ["the phases into which the crystal would decompose, in its place", "solid Hf₃O₃N₂ from our own calculations", "solid Hf₇N₈ from OQMD"]}, "opposite_growth": {"chemical_potentials_from_elements_at_0_K_eV": {"O": -4.28, "N": -1.03}, "in_equilibrium_with": ["the phases into which the crystal would decompose, in its place", "N₂ gas at 1000 K and 1 bar", "solid Hf₃N₄ from the Materials Project"], "adds_to_formation_energy_eV": 0.16}}, "structure": {"cell": {"a": 3.991, "c": 10.852}, "sites": [["Hf", "4e", 0, 0, 0.179], ["O", "2a", 0, 0, 0], ["N", "4d", 0, 0.5, 0.25]], "relaxed_in": "r²SCAN", "starting_structure": "a calculated one from the Open Quantum Materials Database"}, "ground_state": {"method": "r²SCAN", "program": "our DFT code", "energy_above_hull_meV_per_atom": 46, "magnetic_order": "none"}, "notes_on_the_results": {"notes": ["Aligned by the mean electrostatic potential, HSE06's valence-band top lies 0.43 eV below r²SCAN's, and its conduction-band bottom 0.21 eV above r²SCAN's, whose gap is 2.38 eV with the supercell's settings. These values leave out spin–orbit coupling, which hardly changes the ground state's gap. Unless it is said below, a deep level stays put while those edges move, so its depth changes by that edge's shift.", "The formation energies and levels are from single points in our DFT code with r²SCAN, at the same k-point, on the structures that VASP relaxed: the perfect cell's and the defect's at charges of +1 and −1. The elements' energies are our DFT code's too, as the chemical potentials are. The structures, the spins, the orbitals that decide which states count and the band masses are VASP's. So are r²SCAN's own gap and band edges above.", "The level (+1/0) is shallow: no deeper state of its electron was found by a search that began in PBEsol, and a hydrogen-like model with a calculated band mass of 0.36 free-electron masses binds it by roughly 0.038 eV.", "At a charge of +1, it has 4 Hf at 2.19 Å, where N had 4 Hf at 2.14 Å.", "These energies put the crystal 43 meV per atom above its competing phases of other formulas, so it is taken as level with them, which narrows the chemical potentials' range or fixes them.", "At a charge of −1 the extra electrons spread widely from each of the search's usual starting structures that settled in PBEsol, whose conduction band lies too low. So three distorted starting structures were relaxed again at a k-point where that band lies 0.53 eV higher. None gave a settled structure with those electrons localised in the gap. A DX centre isn't ruled out.", "With the Fermi level at the valence-band top, the formation energy is 5.71 eV at a charge of −1. By these runs that charge is never stable, and in a larger cell the defect may not keep it.", "N₂ and O₂ are taken as no richer than at 1000 K and 1 bar, and all else is at 0 K. With the Fermi level less than 1.49 eV above the valence-band top its energy is below zero, so it would form until it had pushed the Fermi level back.", "Only the nearest neighbours are listed, so longer bonds may be left out. HSE06 often makes so wide a gap too narrow, by a few tenths of an eV or, in the widest, by over 2 eV, so levels may lie further from one edge or both than is given, and one just inside the true gap may be missed. The edges' error also passes into the formation energies of charged states, and of those with a shallow or localised carrier.", "The remaining notes are on the crystal's structure and ground state.", "The crystal's relaxation began in space group C2/m with 5 atoms in the primitive cell, and ended within 0.03 Å of the higher symmetry of space group I4/mmm.", "The crystal lies 46 meV per atom above another structure of this formula, one from the Materials Project in space group P1."]}, "run_times": {"this_property": ["Our DFT code, r²SCAN single point, 5 runs: from 4 s (5 atoms, 128 k-points) to 66 s (60 atoms, 1 k-point, charged cell) on 4 vCPUs, summing to 2.3 min.", "Our DFT code, HSE06 single point with band energies (5 atoms, 128 k-points, bands at 5 k-points): 42 s on 16 vCPUs (AMD EPYC).", "Our DFT code, r²SCAN single point with band energies (5 atoms, 243 k-points, bands at 4 k-points): 5 s on 4 vCPUs (AMD EPYC).", "Our DFT code, r²SCAN DFPT Γ-point phonons, permittivity and Born charges with their ground state (5 atoms, 192 k-points, 768-point k-mesh for the field's response in a reduced basis, 2,160-point k-mesh for the sum of the electric susceptibility): 2.3 min on 16 vCPUs (AMD EPYC).", "pydefect, finite-size charge corrections, 7 runs: 2 to 3 s each on 4 vCPUs, summing to 16 s.", "Its runs, timed or not, include those on the perfect crystal, and any on an element, but not those behind its hull of competing phases."]}}